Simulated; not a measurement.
{"property": "adsorption energy", "adsorbate": "hexyne", "adsorbate_name": "3-hexyne", "adsorbate_formula": "C6H10", "surface": "Ru(0001), with a quarter layer of O in hcp hollows (2×2)", "series": ["Adsorption of hexyne on metals with adsorbed O, changing the metal, with its usual cover of O", "Adsorption of hexyne on the metals, nitrides and oxides that meet in selective deposition, changing the surface", "Adsorption of hexyne on Ru(0001), changing how the surface is ended"], "definition": "The energy of the slab with one adsorbate, less those of the relaxed clean slab and the free adsorbate, so that a negative one means binding. It has no zero-point, thermal or spin–orbit term.", "method": "Plane-wave PAW DFT, with a dipole correction and Gaussian smearing of 0.2 eV, extrapolated to none. r²SCAN+rVV10 relaxed the slabs at a cutoff of 570 eV with a shifted 2×2 mesh, and their energies are single points with a shifted 3×3 mesh. rev-vdW-DF2 and vdW-DF2 each relaxed the lowest structure and its references again, with no search of its own (so a looser form may be lower in it) and with the slab scaled to its own lattice, at 510 eV (570 for vdW-DF2). The free adsorbate is in a box, at Γ with 0.01 eV of smearing, relaxed from a conformer that the learned potential OrbMol chose. The DFT code's cutoffs are the middle of a smooth edge, and its single points have its search for lower electronic states. The slab's runs have no spin.", "slab": "The slab was cut from the bulk crystal, with 4 atomic layers. The lowest 2 are held at the bulk's places. Its cell has 64 Ru and 4 O, and one adsorbate on one side, which is 0.99 per nm².", "search": "The learned potential PET-MAD with D3 and another learned potential proposed poses from 240 starts and 48 further moves. DFT took a few steps in 10 trials, and went on to relax 4. The search was for the whole molecule, and didn't look for its reactions, whose products may lie much lower. Starts were put in contact, so a barrier may lie between the gas and a structure here.", "known_errors": "This sort of face wasn't checked against measurements. On others r²SCAN+rVV10 mostly bound small adsorbates too strongly, with mean errors of 23% for atoms, radicals and CO on bare metals, 31% for other molecules there and 41% on bare conducting compounds. Against the RPA on its own structures, on Cu, Ru, Mo and TiN, r²SCAN+rVV10 bound molecules more strongly by 0.42 eV on average (44%, in 38 cases), and atoms and radicals by 0.45 eV (12%, in 17). rev-vdW-DF2 did so by 21% and 13%. In 70 random cases, two searches that were at least as thorough as this one differed by over 0.05 eV in five (by up to 1.2 eV, or about 50%), and in a sixth only one of them found a minimum with the molecule whole. So a lower structure is missed in a few per cent or more. In 25 cases, 1.3 to 2 times the area moved the energy by 0.02 eV on average (1%), and 0.19 at most. On ten metallic faces two more held layers moved CO's and O's energies by 0.06 eV on average (2%), and by 0.13 at most.", "adsorption_energy_eV": {"r²SCAN+rVV10": -3.28, "rev-vdW-DF2": -2.94, "vdW-DF2": -1.55}, "agreement": "The 3 functionals agree on the sign. They span 1.73 eV, or 53% of r²SCAN+rVV10's value.", "log10_of_the_desorption_rate_per_s": {"about": "Only an estimate, which takes the binding energy for the barrier. Its prefactor of 1e16 per second is assumed, and could be off by two or three powers of ten. Each 0.1 eV of error in the energy is about another, and r²SCAN+rVV10 mostly binds too strongly, so the true rate is probably higher, and may lie outside the range. A reaction may come first.", "150 °C": {"r²SCAN+rVV10": -23, "range_over_the_functionals": [-23, -2]}, "300 °C": {"r²SCAN+rVV10": -13, "range_over_the_functionals": [-13, 2]}}, "in_r²SCAN+rVV10": {"geometry": {"about": "A bond here is a distance within 0.4 Å of the sum of two covalent radii, or 0.3 Å with H.", "binding": "2 of its C are each bonded to 2 Ru of the surface; 2 of its H are each bonded to 1 Ru of the surface.", "bonds_to_the_surface": {"adsorbate C (which had bonds to 2 C) to surface Ru (which had 1 O among its neighbours)": {"ang": [2.06, 2.06, 2.2, 2.21], "bond_index_ICOBI": [0.64, 0.63, 0.37, 0.36]}, "adsorbate H (which had bonds to 1 C) to surface Ru": {"ang": [2.04, 2.04], "bond_index_ICOBI": [0.06, 0.06]}}, "height_of_its_lowest_C_over_the_outermost_O_ang": 0.61, "its_most_changed_bonds_free_and_adsorbed_ang": {"C–C": [[1.205, 1.383], [1.453, 1.501], [1.453, 1.501], [1.532, 1.518]], "C–H": [[1.09, 1.122], [1.09, 1.122], [1.091, 1.093], [1.091, 1.093]]}, "largest_move_in_the_slab_but_for_H_ang": {"O": 0.13}, "shortest_distance_to_its_periodic_images_ang": 4.2}, "parts_of_the_energy_eV": {"straining_the_slab": 0.26, "straining_the_adsorbate": 3.08, "between_its_periodic_images_without_the_slab": 0.0, "joining_the_two_in_those_shapes": -6.62}, "rVV10's_term_within_the_whole_eV": -0.8, "bader_charges_e": {"net_on_the_adsorbate's_atoms": -0.3, "at_its_closest_bonds_before_and_after": {"adsorbate C (which had bonds to 2 C)": [-0.21, -0.27], "surface Ru (which had 1 O among its neighbours)": [0.24, 0.36], "adsorbate H (which had bonds to 1 C)": [-0.01, -0.05], "surface Ru": [-0.01, 0.05]}}, "dipole_of_the_free_adsorbate_debye": 0.13, "work_function_clean_and_covered_eV": [5.29, 4.16], "d_band_centre_of_the_clean_site_from_the_fermi_level_eV": {"Ru": -1.81}, "other_relaxed_structures": [{"binding": "2 of its C are each bonded to 2 Ru of the surface.", "closest_bonds": ["adsorbate C (which had bonds to 2 C) to surface Ru (which had 1 O among its neighbours), 2.04 Å", "adsorbate C (which had bonds to 2 C) to surface Ru (which had 1 O among its neighbours), 2.07 Å"], "energy_from_the_same_zero_eV": -3.25}], "structure": {"about": "In Å, from the slab's nearest atom, with z along the outward normal.", "cell_ang": [[10.788, 0.0, 0.0], [-5.394, 9.343, 0.0], [0.0, 0.0, 31.0]], "adsorbate": ["C 2.67 -4.60 2.78", "C 1.21 -4.28 3.02", "C 0.52 -3.64 1.85", "C -0.17 -2.44 1.85", "C -0.37 -1.52 3.02", "C 0.09 -0.10 2.78", "H 2.78 -5.34 1.94", "H 3.13 -5.14 3.61", "H 3.26 -3.71 2.59", "H 1.13 -3.63 3.90", "H 0.67 -5.20 3.25", "H -1.44 -1.53 3.25", "H 0.15 -1.92 3.90", "H 1.16 -0.04 2.59", "H -0.15 0.56 3.62", "H -0.50 0.37 1.95"], "nearest_atoms_of_the_slab": ["Ru 0.00 0.00 0.00", "Ru 2.72 -4.71 0.00", "Ru 0.01 -4.66 0.14", "Ru -1.30 -2.39 0.13", "Ru 1.29 -2.40 0.20", "O -2.80 -1.54 1.24", "O 0.00 -6.37 1.24", "O 2.81 -1.53 1.26", "Ru 3.97 -7.08 0.04", "O 0.00 3.08 1.20", "Ru 1.42 -7.10 0.06", "Ru -2.71 0.06 0.06", "Ru 2.71 0.06 0.07", "Ru 4.13 -2.40 0.07", "Ru 1.44 2.26 0.06", "Ru 5.40 -4.61 0.06", "Ru -2.70 -4.70 -0.02"]}}, "as_the_other_functionals_relaxed_it": {"rev-vdW-DF2": {"lattice_longer_by_percent": 0.5, "bond_from_its_C_to_Ru_ang": 2.07}, "vdW-DF2": {"lattice_longer_by_percent": 3.6, "binding": "2 of its C are each bonded to 2 Ru of the surface.", "bond_from_its_C_to_Ru_ang": 2.12}}, "orbital_levels_from_the_vacuum_eV": {"about": "An empty level within 1.2 eV of the vacuum is left out.", "r²SCAN+rVV10": {"free_adsorbate": {"highest_filled": -6.05}}}, "runs_below": "They are those on the slab with its adsorbate, and any that ran out of memory. The references' had like inputs, and are left out with their warnings. The first steps were stopped after six on purpose, which the DFT code can call a failure.", "run_times": ["run in the DFT code that needed more memory: 30 s on 8 vCPUs (AMD EPYC).", "relaxations with a learned potential, and not DFT (84 atoms): 16 s on one shared H100.", "search for poses with the learned potential PET-MAD-S 1.6.0 and D3 (84 atoms): 926 s on 16 vCPUs (AMD EPYC).", "r²SCAN+rVV10 first steps from several poses in the DFT code, 3 runs (84 atoms): 668 to 1,196 s each on 8 vCPUs (AMD EPYC).", "r²SCAN+rVV10 relaxation, 4 runs (84 atoms): 194 to 583 s each on 8 vCPUs (AMD EPYC).", "r²SCAN+rVV10 single point, 3 runs (84 atoms): 534 to 1,019 s each on 8 vCPUs (AMD EPYC).", "rev-vdW-DF2 relaxation (84 atoms): 210 s on 8 vCPUs (AMD EPYC).", "rev-vdW-DF2 single point (84 atoms): 135 s on 8 vCPUs (AMD EPYC).", "vdW-DF2 relaxation (84 atoms): 407 s on 8 vCPUs (AMD EPYC).", "vdW-DF2 single point (84 atoms): 86 s on 16 vCPUs (AMD EPYC)."]}